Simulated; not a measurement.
{"what": "The passage of one S atom through monolayer h-BN with a 21.8° tilt boundary of pentagons and heptagons, with B–B bonds.", "series": ["Non-metal atoms through monolayer h-BN with a 21.8° tilt boundary of pentagons and heptagons, with B–B bonds (the atom changes)", "S atoms through openings in monolayer h-BN (the opening changes)"], "method": "Plane-wave PAW DFT in VASP 6.6.1, with Gaussian smearing of 0.01 eV, and a correction of the energy for the cell's dipole. Structures, and every value that names no other method, are from r²SCAN+rVV10 on Γ alone, at its own lattice constant. Structures, paths and vibrations are on quicker settings (450 eV, coarser grids and softer datasets), and the values under energies are single points at 500 eV. At each minimum and top the next lower total moment was tried too. So was the next higher, if the free guest and the empty sheet have that much, if moments were opposed, or if the gap for turning a spin was under 1.2 eV. Where a low-lying state had two or more unpaired electrons on separate atoms, one start with those opposed was tried as well. The values of HSE06+D3(BJ), rev-vdW-DF2, RPBE+D3(0) are single points at those structures, from r²SCAN+rVV10's lowest spin state and any of another total within 0.4 eV, and not their own minima or saddles. D3 is added by the library dftd3, with no three-body term. The periodic cell is neutral, with one guest, and the sheet free-standing, with no substrate or field. Spin is collinear, with no spin–orbit coupling. Energies are static, with no zero-point or thermal terms, except where they say so.", "search": "The learned potential PET-MAD-S 1.6 proposed the structures: it dropped the atom on up to ten spots of each face (or of one, where they're alike) and put it at 16 random places in the sheet, all within 2.3 Å of the defect's middle, and relaxed 12 ways through, of which 2 had their minima relaxed in DFT. The minima and tops given here were then relaxed in r²SCAN+rVV10, with every atom free and the cell fixed, by our own optimiser. A hop's images were roughly relaxed across it, each with a spring to its proposed place, and its saddle was then converged with no spring. A saddle's order was tested only in the guest's own vibrations. The atom was also dropped into the widest channel in r²SCAN+rVV10 itself, and straight over the potential's best landing if that lay within the sheet and no other drop had reached it. The path is the lowest over all those hops, which may be joined through copies by symmetry. Hops that looked far lower than the highest weren't climbed. No path was tried on which the atom stays behind in place of one of the sheet's, or carries one away, so a lower route may exist.", "lab_check": "This kind missed its only measured barrier: r²SCAN+rVV10 gives 4.2 eV for H through flat graphene, four times the 1.0 eV that one lab infers for it (Sun et al., arXiv:1912.09220), perhaps of another process. H's binding to graphene is within 3% of a value inferred from its lifetime on graphite, and Si's bond in graphene's vacancy within 4% of its imaged length. Six of seven observed sites or moments are right. The exception is H on h-BN, which is seen on B in a thin film, and here rests unbonded. Nothing is checked for the chalcogenides, or for a barrier at a defect.", "known_errors": "The search can miss a lower path or minimum. Two random cases that were searched again, harder and from another seed, gave the same within 1 meV, which is too few to say how often. The cell's size is still untested for atoms. The other functionals are at the main one's lattice constant, so part of their spread is strain. In graphene and h-BN, RPBE gains about 0.8 eV for each Å by which the sheet's bonds lengthen in all, which can be most of a low barrier, and rev-vdW-DF2 a third of that. ", "definitions": "A minimum counts if the guest has pulled none of the sheet's atoms from its place and lies within 3.1 Å of the defect's axis, or else only where no other was found. A landing is the lowest such one that an atom dropped from that side relaxed into, which can lie within the sheet, or any lower one on the paths at over 0.5 Å from the middle on that side, if the way from there has the same top. A barrier is the path's top over that landing, so it leaves out the energy to get away again afterwards. The binding energy is the free atom's and the empty sheet's, less that of the deepest minimum that counts, which needn't lie on the path. A height is over the sheet's middle plane, as that lies about the atom. ", "doubts": ["Some of these results are doubtful; see the notes after them."], "empty_sheet": {"cell": "B48N48", "lattice_constant_A": 2.498, "faces_are_alike": false, "widest_straight_channel_radius_to_the_nuclei_A": 1.59, "buckling_A": 2.22, "cell_moment_muB": 0, "gap_between_the_cells_levels_at_Γ_eV": {"r²SCAN+rVV10": 3.36, "HSE06+D3(BJ)": 4.17}, "about": "The cell holds two opposed boundaries, 9.7 Å apart. Its sides were relaxed beforehand in another program (our DFT code), and scaled to this lattice constant. The second boundary has the other element's like bonds, and the gap can be its."}, "free_atom_moment_muB": {"r²SCAN+rVV10": 2.0, "HSE06+D3(BJ)": 2.0, "rev-vdW-DF2": 2.0, "RPBE+D3(0)": 2.0}, "outcome": "In r²SCAN+rVV10 the top lies 1.3 eV over the free atom, so a landed atom leaves the sheet more easily than it passes, unless leaving has as high a barrier, which wasn't calculated.", "energies": {"barrier_from_above_eV": {"r²SCAN+rVV10": 4.8, "HSE06+D3(BJ)": 4.87, "rev-vdW-DF2": 4.67, "RPBE+D3(0)": 4.61}, "barrier_from_below_eV": {"r²SCAN+rVV10": 3.87, "HSE06+D3(BJ)": 4.05, "rev-vdW-DF2": 3.65, "RPBE+D3(0)": 3.46}, "binding_energy_eV": {"r²SCAN+rVV10": 3.54, "HSE06+D3(BJ)": 3.49, "rev-vdW-DF2": 3.6, "RPBE+D3(0)": 3.51}, "top_over_the_free_atom_eV": {"r²SCAN+rVV10": 1.26, "HSE06+D3(BJ)": 1.38, "rev-vdW-DF2": 1.07, "RPBE+D3(0)": 1.1}, "deepest_minimum_over_an_adatom_on_the_perfect_sheet_eV": {"r²SCAN+rVV10": -2.79, "HSE06+D3(BJ)": -2.71, "rev-vdW-DF2": -2.63, "RPBE+D3(0)": -2.78}, "top_over_an_adatom_on_the_perfect_sheet_eV": {"r²SCAN+rVV10": 2.01, "HSE06+D3(BJ)": 2.16, "rev-vdW-DF2": 2.04, "RPBE+D3(0)": 1.82}}, "the_guest's_vibrations_per_cm": {"about": "Harmonic, and negative where imaginary. The sheet is held still, so the top's lowest, which is taken as the one along the path, can be real. Those under about 100, or 200 for H, are within the noise.", "at_the_landing_from_above": [217, 344, 453], "at_the_top": [-116, 528, 545]}, "what_zero_point_energy_would_add_to_the_barrier_eV": 0.0, "rates": {"about": "Passages a second of an atom at the upper landing, by harmonic transition-state theory with no tunnelling: the prefactor times exp(−barrier/kT). The prefactor has only the guest's own vibrations and zero-point energy, with the sheet held still and soft or imaginary modes taken as at least 50 cm⁻¹, so it's rough, by a factor of ten or more. It leaves out getting away on the far side, and the atom's leaving, pairing or etching the sheet by easier ways.", "at_25_C": {"log10_of_the_prefactor_per_s": 12.5, "log10_of_the_rate_per_s": {"r²SCAN+rVV10": -68.7, "HSE06+D3(BJ)": -69.9, "rev-vdW-DF2": -66.5, "RPBE+D3(0)": -65.5}, "spread_in_decades": 4.4}, "at_400_C": {"log10_of_the_prefactor_per_s": 12.5, "log10_of_the_rate_per_s": {"r²SCAN+rVV10": -23.4, "HSE06+D3(BJ)": -23.9, "rev-vdW-DF2": -22.4, "RPBE+D3(0)": -22.0}, "spread_in_decades": 1.9}}, "landing_from_above": {"height_A": 1.94, "nearest_neighbours_A": {"B": [1.84, 1.84]}, "moment_in_the_guest's_paw_sphere_muB": 0.0, "guest_bader_charge_e": -1.23, "largest_move_of_a_sheet_atom_A": 0.6, "sheet_bonds_opened": ["B–B from 1.66 to 2.20 Å"], "cell_moment_muB": 0, "gap_between_the_cells_levels_at_Γ_eV": {"r²SCAN+rVV10": 3.15, "HSE06+D3(BJ)": 3.92}}, "landing_from_below": {"height_A": -1.94, "nearest_neighbours_A": {"B": [1.84, 1.84]}, "moment_in_the_guest's_paw_sphere_muB": 0.0, "guest_bader_charge_e": -1.23, "largest_move_of_a_sheet_atom_A": 1.58, "cell_moment_muB": 0, "gap_between_the_cells_levels_at_Γ_eV": {"r²SCAN+rVV10": 2.94, "HSE06+D3(BJ)": 3.73}}, "top_of_the_path": {"nearest_neighbours_A": {"B": [1.8, 1.83, 1.87]}, "moment_in_the_guest's_paw_sphere_muB": 0.0, "guest_bader_charge_e": -1.36, "largest_move_of_a_sheet_atom_A": 2.36, "sheet_bonds_opened": ["B–B from 1.66 to 3.07 Å", "B–N from 1.46 to 3.44 Å"], "cell_moment_muB": 0, "gap_between_the_cells_levels_at_Γ_eV": {"r²SCAN+rVV10": 2.61, "HSE06+D3(BJ)": 3.45}, "energy_of_deforming_the_sheet_alone_eV": 8.51}, "path": {"about": "From above to below, in r²SCAN+rVV10 on the quicker settings. Energies count from the landing from above, and the images' include the smearing's entropy. Images are only roughly relaxed, on springs, and can lie a few per cent over a saddle. Of two humps in a hop that mirror each other only one was climbed.", "steps": [{"minimum_eV": 0.0, "height_A": 1.94, "nearest_neighbours_A": {"B": [1.84, 1.84]}}, {"hop": "climbed", "top_eV": 4.54, "images_height_A": [1.94, 1.8, 1.47, 1.37, 1.07], "images_eV": [0.0, 0.37, 3.13, 4.54, 4.33], "images_cell_moment_muB": [0.0, 0.0, 0.0, 0.0, 0.0]}, {"minimum_eV": 4.33, "height_A": 1.07, "nearest_neighbours_A": {"B": [1.86, 1.88, 1.98]}}, {"hop": "climbed", "top_eV": 4.81, "images_height_A": [1.07, 0.65, 0.22, -0.38, -0.88, -1.29, -1.58], "images_eV": [4.33, 4.58, 4.81, 4.46, 3.88, 3.3, 3.05], "images_cell_moment_muB": [0.0, 0.0, 0.0, 0.0, 0.0, 0.0, 0.0]}, {"minimum_eV": 3.05, "height_A": -1.58, "nearest_neighbours_A": {"B": [1.86, 1.88]}}, {"hop": "climbed", "top_eV": 3.28, "images_height_A": [-1.58, -1.71, -1.6, -1.86, -1.91, -1.94], "images_eV": [3.05, 3.28, 2.18, 1.25, 0.98, 0.96], "images_cell_moment_muB": [0.0, 0.0, 0.0, 0.0, 0.0, 0.0]}, {"minimum_eV": 0.96, "height_A": -1.94, "nearest_neighbours_A": {"B": [1.84, 1.84]}}], "crosses_this_far_from_the_axis_A": 1.0, "higher_paths_tops_eV": [5.66]}, "structures": {"about": "Cartesian positions in Å, from r²SCAN+rVV10, of the guest and then of 30 of the sheet's atoms about its way.", "cell": [[13.246, 0.0, 0.0], [0.0, 19.322, 0.0], [0.0, 0.0, 14.0]], "empty": ["N 2.84 1.18 1.13", "B 0.93 -3.14 0.42", "B 1.44 0.83 1.06", "B 1.44 -0.83 1.06", "N 0.45 -1.79 0.73", "B 3.67 0.00 1.07", "N 2.84 -1.18 1.12", "N 2.35 -3.44 0.37", "B 3.33 -2.42 0.67", "N 4.75 -2.55 0.50", "B -0.96 -1.41 0.69", "N -3.78 -1.18 1.12", "B -3.30 -2.42 0.67", "N -1.87 -2.55 0.50", "B -2.95 0.00 1.06", "N -1.51 0.00 0.83", "N -3.78 1.18 1.13", "B -3.30 2.42 0.67", "N 5.11 0.00 0.83", "N 0.00 -4.19 0.12", "B -1.41 -3.88 0.18", "B 2.83 -4.74 0.00", "N -1.87 2.55 0.50", "B -1.41 3.88 0.18", "N 0.45 1.79 0.73", "B -0.96 1.41 0.69", "B 0.93 3.14 0.42", "N 0.00 4.19 0.12", "N 2.35 3.44 0.37", "B 3.33 2.42 0.67"], "landing_from_above": ["S 0.93 0.00 2.98", "N 2.86 1.20 1.27", "B 0.94 -3.12 0.37", "B 1.46 1.10 1.59", "B 1.46 -1.10 1.59", "N 0.46 -1.81 0.85", "B 3.66 0.00 1.18", "N 2.86 -1.20 1.27", "N 2.36 -3.40 0.30", "B 3.33 -2.38 0.64", "N 4.74 -2.51 0.41", "B -0.95 -1.41 0.77", "N -3.78 -1.18 1.13", "B -3.30 -2.41 0.66", "N -1.87 -2.53 0.49", "B -2.95 0.00 1.09", "N -1.51 0.00 0.87", "N -3.78 1.18 1.13", "B -3.30 2.41 0.65", "N 5.09 0.00 0.84", "N 0.00 -4.16 0.04", "B -1.41 -3.86 0.14", "B 2.83 -4.71 -0.08", "N -1.86 2.53 0.49", "B -1.41 3.86 0.14", "N 0.46 1.81 0.85", "B -0.95 1.41 0.77", "B 0.94 3.12 0.37", "N 0.00 4.16 0.03", "N 2.36 3.40 0.30", "B 3.33 2.38 0.63"], "landing_from_below": ["S 0.85 -0.01 -1.88", "N 2.85 1.17 -0.21", "B 0.94 -3.17 0.41", "B 1.44 1.06 -0.50", "B 1.44 -1.06 -0.49", "N 0.45 -1.79 0.25", "B 3.66 0.00 -0.08", "N 2.85 -1.18 -0.20", "N 2.35 -3.46 0.43", "B 3.33 -2.41 0.27", "N 4.75 -2.55 0.45", "B -0.96 -1.40 0.41", "N -3.78 -1.16 0.96", "B -3.29 -2.43 0.64", "N -1.86 -2.56 0.48", "B -2.94 0.00 0.86", "N -1.51 0.00 0.55", "N -3.78 1.16 0.95", "B -3.29 2.43 0.63", "N 5.09 0.00 0.31", "N 0.00 -4.25 0.37", "B -1.40 -3.92 0.33", "B 2.83 -4.80 0.28", "N -1.86 2.56 0.47", "B -1.40 3.92 0.31", "N 0.45 1.79 0.23", "B -0.96 1.40 0.40", "B 0.94 3.17 0.39", "N 0.00 4.25 0.35", "N 2.35 3.46 0.41", "B 3.33 2.41 0.25"], "top_of_the_path": ["S 0.61 -0.76 1.32", "N 2.70 1.00 0.85", "B 1.25 -3.61 1.41", "B 1.28 0.83 0.77", "B 1.85 -1.82 2.23", "N 1.22 -2.94 2.64", "B 3.63 -0.12 1.14", "N 3.15 -1.37 1.73", "N 2.53 -3.55 0.64", "B 3.50 -2.52 0.89", "N 4.81 -2.51 0.31", "B -1.12 -1.16 0.86", "N -3.82 -1.09 1.14", "B -3.26 -2.35 0.80", "N -1.77 -2.46 0.79", "B -3.10 0.12 0.98", "N -1.71 0.15 0.63", "N -3.90 1.29 1.04", "B -3.41 2.49 0.48", "N 5.05 -0.01 0.75", "N 0.12 -4.30 0.72", "B -1.26 -3.87 0.63", "B 2.93 -4.73 -0.03", "N -1.99 2.62 0.26", "B -1.49 3.93 -0.09", "N 0.33 1.79 0.34", "B -1.11 1.50 0.42", "B 0.84 3.13 0.08", "N -0.08 4.20 -0.18", "N 2.27 3.37 0.10", "B 3.21 2.30 0.42"]}, "notes_on_the_results": {"doubts": ["1 of the proposed minima didn't relax in DFT, and could be lower."]}, "run_times": ["r²SCAN+rVV10 relaxations of the perfect sheet's unit in VASP, at eight lattice constants (2 atoms): 412 s on 8 vCPUs (AMD EPYC).", "r²SCAN+rVV10 relaxation in VASP, with any trials of other spin states, 9 runs (96 to 97 atoms): 360 to 22,262 s each on 16 vCPUs (AMD EPYC, Intel Xeon).", "a search for resting places and paths, by the learned potential PET-MAD-S 1.6 (97 atoms): 963 s on 8 vCPUs (Intel Xeon).", "r²SCAN+rVV10 relaxation of one image across its path, in VASP, 22 runs (97 atoms): 844 to 2,681 s each on 16 vCPUs (AMD EPYC, Intel Xeon).", "r²SCAN+rVV10 search for a saddle in VASP, with the guest's vibrations and any trials of other spin states there, 4 runs (97 atoms): 2,077 to 3,413 s each on 16 vCPUs (AMD EPYC).", "single points in VASP, with any trials of other spin states, by r²SCAN+rVV10, rev-vdW-DF2, RPBE+D3(0), 4 runs (96 to 97 atoms): 443 to 3,646 s each on 16 vCPUs (AMD EPYC, Intel Xeon).", "single points in VASP, with any trials of other spin states, by r²SCAN+rVV10, HSE06+D3(BJ), 4 runs (96 to 97 atoms): 779 to 3,097 s each on 32 vCPUs (AMD EPYC, Intel Xeon).", "single points in VASP, with any trials of other spin states, by r²SCAN+rVV10 (96 atoms): 445 s on 16 vCPUs (AMD EPYC).", "the guest's vibrations by finite differences, in r²SCAN+rVV10, in VASP (97 atoms): 1,734 s on 16 vCPUs (AMD EPYC).", "single points in VASP, with any trials of other spin states, by r²SCAN+rVV10, rev-vdW-DF2, RPBE+D3(0) (1 atoms): 460 s on 8 vCPUs (AMD EPYC).", "single points in VASP, with any trials of other spin states, by r²SCAN+rVV10, HSE06+D3(BJ) (1 atoms): 346 s on 8 vCPUs (Intel Xeon).", "single points in VASP, with any trials of other spin states, by r²SCAN+rVV10 (1 atoms): 139 s on 8 vCPUs (AMD EPYC)."]}